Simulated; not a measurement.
{"formula": "Ba2IrAu", "space_group": "P2_1/m", "property": "electric field gradients and quadrupole couplings", "method": {"name": "r²SCAN", "program": "dft", "known_error": "These runs use's own PAW data, which differ from the ground state's."}, "notes": ["The gradients are for atoms at rest. Vzz is the tensor's principal value of largest size. A coupling is the size of eQVzz/h, for the isotope's tabulated quadrupole moment Q (Stone, IAEA, INDC(NDS)-0833, 2021). A site's number counts its element's sites in the structure's order.", "Spin–orbit coupling is left out, which can move the gradients at and beside Ir and Au. In our tests it moved some heavy elements' by next to nothing, and Bi's in Bi₂Se₃ by over half."], "caution": "Some of these results are doubtful; see the notes after them.", "values": {"sites": {"Ba1": {"Vzz_1e21_V_per_m2": -7.8, "asymmetry": 0.15, "isotope": "137Ba", "quadrupole_coupling_size_MHz": 44.5, "highest_NQR_line_MHz": 22.3}, "Ba2": {"Vzz_1e21_V_per_m2": -9.84, "asymmetry": 0.28, "isotope": "137Ba", "quadrupole_coupling_size_MHz": 56.2, "highest_NQR_line_MHz": 28.4}, "Ir": {"Vzz_1e21_V_per_m2": 7.42, "asymmetry": 0.15, "isotope": "191Ir", "quadrupole_coupling_size_MHz": 146, "highest_NQR_line_MHz": 73.4}, "Au": {"Vzz_1e21_V_per_m2": 15.7, "asymmetry": 0.34, "Vzz_axis": "at 89° to its shortest bond (to Au)", "isotope": "197Au", "quadrupole_coupling_size_MHz": 207, "highest_NQR_line_MHz": 106}}}, "structure": {"cell": {"a": 6.341, "b": 4.643, "c": 8.856, "beta": 92.25}, "sites": [["Ba", "2e", 0.1173, 0.25, 0.1738], ["Ba", "2e", 0.3831, 0.25, 0.6849], ["Ir", "2e", 0.5556, 0.25, 0.0178], ["Au", "2e", 0.8741, 0.25, 0.5424]], "relaxed_in": "r²SCAN", "starting_structure": "a calculated one from the Open Quantum Materials Database"}, "ground_state": {"method": "r²SCAN", "program": "dft", "energy_above_hull_meV_per_atom": 37, "magnetic_order": "none"}, "notes_on_the_results": {"notes": ["By Löwdin's projections in the DFT code, Au's d orbitals hold 9.73 electrons, and dxy + dx²−y² − (dxz + dyz)/2 − dz² is 0.00, with z along the axis of Vzz. These counts move charge from anions to cations, so they compare only between sites with like neighbours, and to about 0.03 electron. A positive imbalance makes Vzz more positive, but uneven p orbitals, which aren't counted, often outweigh it.", "The gradient at Au is less sure than the known error says. Those of linear gold(I) were 11 to 38% too small, and those of square-planar gold(III) up to 1.9 mm/s off, most of all where the measured one is near zero.", "The gradient at Ir is less sure than the known error says.", "At Ba1, Ba2 and Ir, a coarser mesh of k-points may change the gradient by up to a quarter, or by 0.04 × 10²¹ V/m² where it is small."]}, "run_times": {"this_property": ["r²SCAN single point with electric field gradients (8 atoms, 1,540 k-points): 60 s on 16 vCPUs (Intel Xeon).", "r²SCAN single point with electric field gradients on a coarser k-mesh as a check (8 atoms, 672 k-points): 2.3 min on 4 vCPUs (Intel Xeon).", "r²SCAN single point (8 atoms, 336 k-points): 15 s on 16 vCPUs (AMD EPYC).", "Together these used 29 vCPU-minutes."]}}